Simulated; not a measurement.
{"formula": "C4H14Cl2N2", "space_group": "P2_1/c", "property": "effective masses", "method": {"name": "r²SCAN+rVV10 without spin–orbit coupling or phonons, as the bare bands' conductivity masses, averaged over each edge's carriers at 300 K", "program": "The DFT code and BoltzTraP2 26.3.1", "known_error": "We have no test on crystals of molecules, whose masses depend strongly on the functional, and whose real carriers often hop as small polarons."}, "notes": ["A carrier's mass is the harmonic mean over directions.", "The distance to the next band is the least at one k-point, among the states within 0.1 eV of the edge.", "Coordinates of k are in the reciprocal axes of the conventional cell.", "The remaining notes are on the crystal's structure and ground state.", "In a crystal of molecules, the gap in r²SCAN+rVV10 was typically 35 to 45% narrower than by G₀W₀ in our tests."], "structure": {"cell": {"a": 4.473, "b": 8.287, "c": 10.645, "beta": 92.77}, "sites": [["C", "4e", 0.0796, 0.2063, 0.076], ["C", "4e", 0.1009, 0.562, 0.4709], ["H", "4e", -0.0077, 0.5691, 0.8437], ["H", "4e", 0.1954, 0.2366, 0.4996], ["H", "4e", 0.2162, 0.5081, 0.3927], ["H", "4e", 0.2277, 0.7157, 0.7961], ["H", "4e", 0.2429, 0.1723, 0.151], ["H", "4e", 0.2729, 0.6301, 0.9398], ["H", "4e", 0.2724, 0.6025, 0.5407], ["N", "4e", 0.1185, 0.669, 0.8715], ["Cl", "4e", 0.3757, 0.6033, 0.1564]], "relaxed_in": "r²SCAN+rVV10", "starting_structure": "a measured one from the Crystallography Open Database"}, "values": {"electron_mass_mₑ": 1.2, "electron_masses_by_direction_mₑ": {"at 23° from the normal to the bc plane": 0.78, "along [10−1]": 1.2, "along b": 2.0}, "electron_density_of_states_mass_mₑ": 1.2, "effective_density_of_conduction_states_at_300_K_per_cm3": 3.4e+19, "conduction_bottom_at": "Γ", "distance_to_the_next_conduction_band_eV": 0.43, "hole_mass_mₑ": 2.2, "hole_masses_by_direction_mₑ": {"at 15° from c": 1.0, "at 15° from the normal to the bc plane": 4.6, "along b": 4.9}, "hole_density_of_states_mass_mₑ": 2.6, "effective_density_of_valence_states_at_300_K_per_cm3": 1e+20, "valence_top_at": "zone-boundary point k = (0.5, 0, 0)", "distance_to_the_next_valence_band_eV": 0.05}, "ground_state": {"method": "r²SCAN+rVV10", "program": "dft", "energy_above_hull_meV_per_atom": 64, "magnetic_order": "none"}, "run_times": {"this_property": ["r²SCAN+rVV10 single point with band energies, 6 runs (44 atoms, 30 k-points): from 8 s (bands at 48 k-points) to 22 s (bands at 292 k-points) on 16 vCPUs (AMD EPYC), summing to 88 s.", "BoltzTraP2, band interpolation and Boltzmann transport (44 atoms, 11 bands, 589 irreducible k-points): 18 s on 4 vCPUs (AMD EPYC).", "Together these used 25 vCPU-minutes."]}}